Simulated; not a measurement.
{"formula": "Sr6N3H2I", "space_group": "P-3m1", "property": "refractive index and optical absorption", "method": {"name": "r²SCAN by independent particles, moved to HSE06's gap, without excitons, local fields, phonons or spin–orbit coupling", "program": "dft", "known_error": "In our tests on 54 crystals with direct gaps over 1.2 eV, it missed the refractive index measured below the gap by 3% on average, while Abbe numbers were about a quarter too high, and absorption near the edge was often only half the measured."}, "notes": ["If p, d or f levels of I form a band edge, spin–orbit coupling mixes them, which can brighten a weak or forbidden transition, though not one that parity forbids.", "The onsets share the error of HSE06's gap. In our tests on 150 semiconductors to which it gave 1 to 4 eV, HSE06 missed the measured gap by 0.3 eV on average, and was up to about 1 eV too narrow in ionic ones.", "The remaining notes are on the crystal's structure and ground state.", "The gap in r²SCAN is typically 20 to 30% too narrow, by our tests."], "structure": {"cell": {"a": 3.886, "c": 20.344}, "sites": [["Sr", "2c", 0, 0, 0.2403], ["Sr", "2d", "1/3", "2/3", 0.0659], ["Sr", "2d", "1/3", "2/3", 0.6279], ["N", "1a", 0, 0, 0], ["N", "2d", "1/3", "2/3", 0.3063], ["H", "2d", "1/3", "2/3", 0.8469], ["I", "1b", 0, 0, 0.5]], "relaxed_in": "r²SCAN", "starting_structure": "a calculated one, made by putting other elements into a structure from the Materials Project or the Crystallography Open Database and relaxing it with the learned potential PET-OMat"}, "values": {"refractive_index_at_long_wavelengths": 2.2, "electronic_permittivity": 4.86, "refractive_index_at_589_nm": 2.37, "refractive_index_at_589_nm_by_polarisation": {"across c": 2.34, "along c": 2.43}, "birefringence_at_long_wavelengths": 0.061, "birefringence_at_589_nm": 0.094, "abbe_number": 8.3, "onset_of_direct_absorption_at_1_per_μm_eV": 2.88, "onset_above_band_gap_eV": 0.06, "onset_of_direct_absorption_at_10_per_μm_eV": 3.21, "direct_absorption_at_589_nm_per_μm": 0, "efficiency_of_an_ideal_solar_cell_0.5_μm_thick_by_direct_absorption_percent": 5.9}, "ground_state": {"method": "r²SCAN", "program": "dft", "energy_above_hull_meV_per_atom": 11, "magnetic_order": "none"}, "notes_on_the_results": {"notes": ["Every transition is moved up by 0.60 eV, which makes the least direct gap 2.82 eV, as in HSE06. That is also its band gap.", "The transition across r²SCAN's least direct gap, at M, is weak: its Kane energy 2|p|²/m is 0.02 eV, as a mean over polarisations (0.02 across c and 0.03 along c). That is summed over the 2 transitions within about 0.03 eV of the lowest. The first transition at that point whose mean Kane energy is 1 eV or more lies 0.81 eV higher.", "The polarisations' onsets lie close together: their spread, from where one reaches 1 per μm to where all do, is 0.02 eV.", "Up to 10 eV, the mean ε₂, smoothed by 0.1 eV, has peaks of 6.9 at 3.9 eV, 4.0 at 5.2 eV, 4.6 at 6.0 eV and 5.2 at 7.8 eV.", "Sunlight (AM1.5G) offers 3.0 mA/cm² above the band gap of 2.82 eV, of which a film 500 nm thick on a mirror, with no reflection at its front, absorbs 2.6. With only the radiative loss of a perfect absorber with that gap, a film's efficiency would be 5.9%."]}, "run_times": {"this_property": ["HSE06 single point with band energies (12 atoms, 36 k-points, bands at 4 k-points): 21 s on 16 vCPUs (Intel Xeon).", "r²SCAN single point with independent-particle optics (12 atoms, 98 k-points, 128 bands, k·p interpolation between the k-points): 90 s on 4 vCPUs (Intel Xeon).", "r²SCAN single point with independent-particle optics (12 atoms, 98 k-points, 1 k-point for the optics, 51 empty bands): 21 s on 4 vCPUs (Intel Xeon).", "Together these used 13 vCPU-minutes."]}}